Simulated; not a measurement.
{"formula": "Y2CuSn3", "space_group": "Fmmm", "property": "Mössbauer parameters", "of": {"nucleus": "119Sn"}, "method": {"name": "r²SCAN", "program": "dft", "known_error": "In our tests its isomer shifts missed 27 measured ones by 0.12 mm/s on average, and its splittings were typically a quarter off, and too large for tin(II)."}, "notes": ["The parameters are for atoms at rest. Velocities are for the γ ray of 23.87 keV. The splitting has the sign of eQVzz, for the excited level's tabulated quadrupole moment Q of −132 mb (Stone, IAEA, INDC(NDS)-0833, 2021). A site's number counts its element's sites in the structure's order.", "The isomer shift is against CaSnO₃ or SnO₂, from the density at the nucleus by a straight line that is fitted to the measured shifts of 27 sites. How well it ranks similar crystals hasn't been tested.", "Spin–orbit coupling is left out, which can move the gradients at and beside Sn. In our tests it moved some heavy elements' by next to nothing, and Bi's in Bi₂Se₃ by over half."], "structure": {"cell": {"a": 8.257, "b": 9.056, "c": 15.719}, "sites": [["Y", "8f", 0.25, 0.25, 0.25], ["Y", "8g", 0.2385, 0, 0], ["Cu", "8i", 0, 0, 0.329], ["Sn", "8i", 0, 0, 0.1725], ["Sn", "16m", 0, 0.2283, 0.4122]], "relaxed_in": "r²SCAN", "starting_structure": "a guess, made by putting other elements into a known structure and scaling its cell"}, "values": {"sites": {"Sn1": {"isomer_shift_mm_per_s": 1.72, "quadrupole_splitting_mm_per_s": -1.3, "Vzz_1e21_V_per_m2": 14.6, "asymmetry": 0.67, "Vzz_axis": "along b"}, "Sn2": {"isomer_shift_mm_per_s": 1.74, "quadrupole_splitting_mm_per_s": -1.05, "Vzz_1e21_V_per_m2": 11.6, "asymmetry": 0.74, "Vzz_axis": "at 87° to its shortest bond (to Cu)"}}, "mean_isomer_shift_mm_per_s": 1.73}, "ground_state": {"method": "r²SCAN", "program": "dft", "energy_above_hull_meV_per_atom": 155, "magnetic_order": "none"}, "notes_on_the_results": {"notes": ["By Löwdin's projections, Sn1's valence shell holds 1.32 s and 3.14 p electrons, of which the p orbital along the axis of Vzz holds 0.86 electrons, and the two across it 1.14 each on average; Sn2's valence shell holds 1.32 s and 3.07 p electrons, of which the p orbital along the axis of Vzz holds 0.87 electrons, and the two across it 1.10 each on average. These counts move charge from anions to cations, so they compare only between sites with like neighbours, and to about 0.03 electron. In our tests such counts followed large changes of a gradient, but not always those of about 10%. In a few test crystals an s electron was worth about +3.6 mm/s of shift, and a p electron −0.4."]}, "run_times": {"this_property": ["r²SCAN single point with electric field gradients (12 atoms, 720 k-points): 20 s on 16 vCPUs (AMD EPYC).", "r²SCAN single point with electric field gradients (12 atoms, 288 k-points): 34 s on 4 vCPUs (AMD EPYC).", "r²SCAN single point (12 atoms, 288 k-points): 47 s on 4 vCPUs (AMD EPYC).", "Together these used 11 vCPU-minutes."]}}